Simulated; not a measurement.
{"formula": "Ca2NiRhO6", "space_group": "C2/m", "property": "magnetic ground state among collinear orders", "method": {"name": "r²SCAN+U (U = 2.4 eV on Ni)", "program": "dft", "known_error": "On oxides and halides with a U in our tests, it told rightly whether a magnet has a net moment or is an antiferromagnet in 158 of 184, missed measured ordered moments by 0.3 μB on average, and gave an order to 10 of 11 that really have none. Its competing phases and elements may have used one too. Put on one zero, their energies agreed within 0.13 meV per atom in nine of ten, but about one magnetic run in fifty ended in another state."}, "notes": ["The moments are spins alone, and a site's is that within a sphere whose radius is about 0.4 of its atom's shortest bond. That holds only a third to three quarters of a 4d or 5d ion's spin.", "A label such as O1 counts that element's sites, in the structure's order."], "caution": "Some of these results are doubtful; see the notes after them.", "values": {"magnetic_order": "antiferromagnetic", "kind_of_order_is_decided_in_this_method": true, "net_moment_μB_per_formula_unit": 0.0, "site_moments_μB": {"Ni": [1.6, -1.6], "Rh": [1.19, -1.19], "O1": [0.2, -0.2, 0.14, -0.14], "O2": [0.21, -0.21, 0.16, -0.16]}, "list_of_orders": [{"order": "spins opposed in half of the Ni–Rh pairs at 3.81 Å, half at 3.85 Å, half of the Ni–Ni pairs at 5.40 Å and half at 5.44 Å", "energy_meV_per_magnetic_atom": -35}, {"order": "the ground state's order (spins opposed in half of the Ni–Rh pairs at 3.81 Å, half at 3.85 Å, none of the Ni–Ni pairs at 5.40 Å and all at 5.44 Å)", "energy_meV_per_magnetic_atom": -32}, {"order": "spins opposed in half of the Ni–Rh pairs at 3.81 Å, half at 3.85 Å, all of the Ni–Ni pairs at 5.40 Å and none at 5.44 Å", "energy_meV_per_magnetic_atom": -29}, {"order": "Ni opposed to Rh (spins opposed in all of the Ni–Rh pairs at 3.81 Å, all at 3.85 Å, none of the Ni–Ni pairs at 5.40 Å and none at 5.44 Å)", "energy_meV_per_magnetic_atom": -11.1}, {"order": "parallel spins", "energy_meV_per_magnetic_atom": 0}]}, "structure": {"cell": {"a": 9.334, "b": 5.391, "c": 5.475, "beta": 125.25}, "sites": [["Ca", "4i", 0.25, 0, 0.7354], ["Ni", "2a", 0, 0, 0], ["Rh", "2d", 0, 0.5, 0.5], ["O", "4i", 0.2575, 0, 0.1607], ["O", "8j", 0.0537, 0.2527, 0.3109]], "relaxed_in": "r²SCAN+U (U = 2.4 eV on Ni)", "starting_structure": "a calculated one from the Alexandria database"}, "ground_state": {"method": "r²SCAN+U", "program": "dft", "energy_above_hull_meV_per_atom": 47}, "notes_on_the_results": {"notes": ["By their coarse meshes of k-points, the list's energies can be several meV off.", "Another structure of this formula, one from Alexandria in space group P2_1/c, lies 24 meV per atom below the crystal.", "Spins are opposed in half of the Ni–Rh pairs at 3.81 Å and in half at 3.84 Å. The spins form (001) layers 2.2 Å apart, two up and two down. The pairs that O bridges at over 140° are Ni–O–Rh at 3.81 Å (149°) and 3.84 Å (156°), half opposed.", "This is the lowest state found from ten collinear starts. The list's distances and energies, per Ni or Rh atom, are from rougher runs with fewer k-points, on the structure relaxed from parallel spins. With the two compared states relaxed and with the full k-points, this state lies 46 meV per Ni or Rh atom below parallel spins. The order that is lowest in the list has no final run to set against this one, so the pattern of the opposed spins is in doubt. The list leaves out further states, from −23 up. In the list, the state at −11.1 is a metal.", "In its magnetic order, a distortion shifts atoms by up to 0.03 Å, which is averaged out in the structure that is given. Before that averaging, Ni has 6 O (1 at 2.00, 4 at 2.01 and 1 at 2.06 Å); Rh has 6 O (3 at 1.91, 2 at 1.93 and 1 at 1.95 Å).", "The electrons with a U may settle in several states, and this is the lowest that a search found in this cell.", "The crystal has moments on Rh, which has no U, and in our tests on such compounds the gap in r²SCAN+U was typically a third of HSE06's.", "The ground state leaves out spin–orbit coupling, which is strong on Rh, and can change or remove the moments, and with them the order and any gap."]}}